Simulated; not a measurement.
{"formula": "ZnAs2", "space_group": "P2_1/c", "property": "lattice thermal conductivity", "of": {"temperature_K": 300}, "method": {"name": "the phonons' Boltzmann equation with three-phonon, four-phonon and isotope scattering, and wave-like tunnelling between branches, on forces from r²SCAN", "program": "The DFT code, phono3py 4.13 and FourPhonon 1.3, with our own scripts for the force constants", "known_error": "In our test of r²SCAN near 300 K on 44 crystals that are bonded in three dimensions, it lay typically 13% above single crystals' measured values and 50% above polycrystals', and one in ten was off by a factor of 2."}, "notes": ["The conductivity is a mean over directions, for the perfect lattice as it is at 0 K, whether or not that survives to this temperature.", "The force constants were fitted to the forces in 70 randomly displaced supercells, with Born charges found by perturbation theory with r²SCAN.", "The strongest bonds set the cubic forces' share, which says little of a loosely held atom.", "The carriers' medians are weighted by the heat that each mode carries, and that of the free path needn't be the product of the other two. These medians follow whichever modes still carry the heat, so more scattering can raise them.", "Branches are counted from the lowest at each wavevector.", "The phonons' mesh has 245 wavevectors, and a listed mode's share of the heat is that of all its equivalent wavevectors together. The modes nearest Γ also stand for the longer waves that the mesh misses, so their shares, and those of the lowest frequencies, depend on the mesh.", "Tunnelling between branches is in the conductivity, and is left out of the shares of the heat and of the medians.", "An element's sites are numbered in the order in which the structure lists them.", "Wavevectors q are in the reciprocal axes of the conventional cell."], "values": {"conductivity_W_per_m_K": 10, "conductivity_by_axis_W_per_m_K": {"a": 9.6, "b": 9.4, "c": 12}, "isotopically_pure_conductivity_W_per_m_K": 11, "conductivity_in_100_nm_grains_W_per_m_K": 4.2, "conductivity_by_axis_within_one_100_nm_grain_W_per_m_K": {"a": 3.6, "b": 3.6, "c": 5.5}, "frequency_below_which_heat_is_carried_in_100_nm_grains_cm-1": {"50%": 54, "90%": 118}, "percent_of_heat_by_the_lowest_three_branches_in_100_nm_grains": 55, "lattice_thermal_diffusivity_mm2_per_s": 6.2, "isochoric_heat_capacity_MJ_per_m3_K": 1.67, "heat_carriers": {"median_free_path_nm": 200, "median_speed_km_per_s": 2.2, "median_lifetime_ps": 74, "percent_of_heat_capacity_that_carries_half_the_heat": 0.59}, "frequency_below_which_heat_is_carried_cm-1": {"50%": 37, "90%": 80}, "percent_of_heat_by_frequency_cm-1": {"0 to 20": 11, "20 to 40": 44, "40 to 60": 26, "60 to 80": 9, "80 to 100": 4, "100 to 120": 2, "over 120": 4}, "percent_of_heat_by_branch": {"1": 31, "2": 26, "3": 22, "4": 2, "5": 1, "6": 1, "7 to 72": 16}, "modes_that_carry_the_most_heat": [{"branch": 1, "at": "q = (0, 1/7, 0)", "equivalent_wavevectors": 2, "frequency_cm-1": 13, "speed_km_per_s": 2.0, "lifetime_ps": 730, "percent_of_heat": 3.1}, {"branch": 3, "at": "q = (0, 0, 1/7)", "equivalent_wavevectors": 2, "frequency_cm-1": 29, "speed_km_per_s": 4.7, "lifetime_ps": 140, "percent_of_heat": 3.0}, {"branch": 3, "at": "q = (0, 1/7, 1/7)", "equivalent_wavevectors": 4, "frequency_cm-1": 36, "speed_km_per_s": 4.1, "lifetime_ps": 86, "percent_of_heat": 2.6}, {"branch": 3, "at": "q = (1/5, 0, 0)", "equivalent_wavevectors": 2, "frequency_cm-1": 32, "speed_km_per_s": 4.3, "lifetime_ps": 110, "percent_of_heat": 2.5}, {"branch": 1, "at": "q = (0, 0, 1/7)", "equivalent_wavevectors": 2, "frequency_cm-1": 13, "speed_km_per_s": 2.2, "lifetime_ps": 510, "percent_of_heat": 2.4}, {"branch": 3, "at": "q = (1/5, 1/7, 0)", "equivalent_wavevectors": 4, "frequency_cm-1": 45, "speed_km_per_s": 4.4, "lifetime_ps": 61, "percent_of_heat": 2.3}, {"branch": 3, "at": "q = (0, 1/7, 0)", "equivalent_wavevectors": 2, "frequency_cm-1": 28, "speed_km_per_s": 4.3, "lifetime_ps": 120, "percent_of_heat": 2.2}, {"branch": 2, "at": "q = (0, 0, 1/7)", "equivalent_wavevectors": 2, "frequency_cm-1": 17, "speed_km_per_s": 2.8, "lifetime_ps": 270, "percent_of_heat": 2.1}], "heat_capacity_weighted_anharmonic_linewidth_percent_of_frequency": 1.0, "cubic_forces_at_classical_thermal_displacements_percent_of_harmonic": 17, "four_phonon_percent_of_heat_carrying_phonons_scattering": 7, "tunnelling_percent_of_conductivity": 2}, "structure": {"cell": {"a": 9.274, "b": 7.69, "c": 8.015, "beta": 102.48}, "sites": [["Zn", "4e", 0.0817, 0.2493, 0.3946], ["Zn", "4e", 0.3888, 0.6002, 0.2232], ["As", "4e", 0.067, 0.7442, 0.8924], ["As", "4e", 0.2377, 0.5127, 0.4329], ["As", "4e", 0.2434, 0.5082, 0.9364], ["As", "4e", 0.3852, 0.5759, 0.7194]], "relaxed_in": "r²SCAN", "starting_structure": "a measured one from the Crystallography Open Database"}, "ground_state": {"method": "r²SCAN", "program": "dft", "energy_above_hull_meV_per_atom": 0, "magnetic_order": "none"}, "notes_on_the_results": {"notes": ["The conductivity would be 8% higher without four-phonon scattering, and 1% lower in the relaxation-time approximation.", "Our own correction for the longest sound waves, which phono3py's mesh samples poorly, gives 17% of the conductivity.", "The grains' walls are taken to scatter every phonon. The conductivity in grains includes 0.18 W/(m K) of tunnelling, which was calculated again with the walls' scattering added to the modes' widths. The values by axis within one grain include tunnelling.", "By the fitted force constants, the lowest optical mode at Γ is 52 cm⁻¹, with 71% of its kinetic energy on As (40% on As1 and 15% on As3) and 29% on Zn (26% on Zn1); and the lowest mode of the waves that double the cell, at q = (1/2, 0, 0), is 40 cm⁻¹, moving the atoms mostly along c, with 65% of its kinetic energy on As (26% on As1 and 14% on As3) and 35% on Zn (26% on Zn1). Under 40 cm⁻¹ the fit can be off by tens of cm⁻¹, and can hide a weak instability. A mode can be low because its atoms are heavy, so these shares needn't show which atom is held most loosely.", "A separate calculation of its harmonic spectrum, by frozen waves, found no imaginary mode at its own wavevectors.", "The remaining notes are on the crystal's structure and ground state.", "At its size, the gap in r²SCAN is typically 20 to 40% too narrow, by our tests, and can be under half the real one."]}, "run_times": {"this_property": ["Drawing of randomly displaced supercells: 2 s on 4 vCPUs (AMD EPYC).", "r²SCAN single point, 20 runs: from 35 s (72 atoms, 4 k-points) to 8.1 min (72 atoms, 12 k-points) on 4 vCPUs, summing to 40 min.", "r²SCAN single point, 50 runs: from 14 s (72 atoms, 4 k-points) to 2.1 min (120 atoms, 4 k-points) on 16 vCPUs, summing to 40 min.", "r²SCAN single point, 4 runs (4 k-points): from 3 s (96 atoms) to 4 s (120 atoms) on one H100 GPU, summing to 13 s.", "r²SCAN DFPT permittivity and Born charges with their ground state (24 atoms, 72 k-points, further k-points of its own for the field's response): 11 min on 16 vCPUs (AMD EPYC).", "phono3py and FourPhonon, phonon Boltzmann transport with three-phonon scattering and randomly sampled four-phonon processes, after a fit of force constants to given forces (24 atoms, 245 three-phonon q-points): 6.2 min on 16 vCPUs (Intel Xeon).", "Together these used 18 vCPU-hours and 13 s of an H100."]}}